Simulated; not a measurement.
{"series": "dissociative adsorption, as the site's atoms change (reaction: SiH₃CH₃(g) → SiH₂CH₃* + H*; crystal: Si; face: (001)-2×1; cover of the other sites: none; site: the two atoms of one dimer)", "what_changes": "the site's atoms", "about": "These values are gathered from the members' own records, and the series may have further members that aren't given here. A pair of members is compared in the methods that have both. The methods disagree on it if two put it in opposite orders, each by more than any stated margin, and it's otherwise too close to tell if one is within that margin. Signs are counted likewise. A percentage is null where the mean size is within the margin. Agreement between methods doesn't show that they're right.", "quantities": [{"quantity": "the barrier from the lowest earlier minimum on the surface to the saddle, in eV"}, {"quantity": "the largest rise on the whole way from the reactants to the products, any desorption included, in eV"}, {"quantity": "the saddle's energy from the gas, in eV"}, {"quantity": "the adsorption energy, in eV", "methods_and_checks": ["Plane-wave PAW DFT on slabs in the DFT code, with no zero-point terms. A learned potential proposed the structures, r²SCAN+rVV10 converged them, and any other method is a single point on those. This sort of step missed our check against measurements. Against 3 measured activation energies of hydrides' and HCl's sticking on Si(001) and Ge(001), with zero-point terms added and the lowest of our mechanisms for each, r²SCAN+rVV10 was off by 0.33 eV on average (98% of their mean size), and too low in each. On the same structures the error was 0.26 eV (77%) in HSE06-D3(BJ), 0.21 eV (62%) in rev-vdW-DF2, 0.19 eV (57%) in RPBE. An apparent activation energy of sticking is only a rough measure of the saddle's energy from the gas. RPBE has no dispersion term, so can put a state that dispersion binds, as it does a large adsorbed molecule, far too high. The methods' agreement is therefore also counted without it."], "members": [{"member": "at the two atoms of one dimer (bare Ge and bare Ge)", "r²SCAN+rVV10": -0.57, "HSE06-D3(BJ)": -0.69, "rev-vdW-DF2": -0.51, "RPBE": 0.1}, {"member": "at the two atoms of one dimer (bare Si and bare As)", "r²SCAN+rVV10": -0.54, "HSE06-D3(BJ)": -0.65, "rev-vdW-DF2": -0.48, "RPBE": -0.04}, {"member": "at the two atoms of one dimer (bare Si and bare C)", "note": "Its own record lists a doubt.", "r²SCAN+rVV10": -0.44, "HSE06-D3(BJ)": -0.56, "rev-vdW-DF2": -0.36, "RPBE": 0.05}, {"member": "at the two atoms of one dimer (bare Si and bare Ga)", "note": "Its own record lists a doubt. Its reaction energy is for the product in which SiH₂CH₃ goes to the Ga atom and H to the Si atom, and its other values are for a path on which SiH₂CH₃ goes to the Si atom and H to the Ga atom.", "r²SCAN+rVV10": -0.54, "HSE06-D3(BJ)": -0.68, "rev-vdW-DF2": -0.48, "RPBE": 0.06}, {"member": "at the two atoms of one dimer (bare Si and bare Ge)", "r²SCAN+rVV10": -0.66, "HSE06-D3(BJ)": -0.77, "rev-vdW-DF2": -0.59, "RPBE": 0.04}, {"member": "at the two atoms of one dimer (bare Si and bare P)", "note": "The program warned of one of its states in HSE06-D3(BJ).", "r²SCAN+rVV10": -0.29, "HSE06-D3(BJ)": -0.32, "rev-vdW-DF2": -0.31, "RPBE": 0.17}, {"member": "at the two atoms of one dimer (bare Si and bare Sb)", "note": "The program warned of one of its states in HSE06-D3(BJ).", "r²SCAN+rVV10": -0.42, "HSE06-D3(BJ)": -0.49, "rev-vdW-DF2": -0.45, "RPBE": 0.12}, {"member": "at the two atoms of one dimer (bare Si and bare Si)", "r²SCAN+rVV10": -0.61, "HSE06-D3(BJ)": -0.73, "rev-vdW-DF2": -0.56, "RPBE": 0.07}, {"member": "at the two atoms of one dimer (bare Si and bare Sn)", "note": "Its own record lists a doubt.", "r²SCAN+rVV10": -0.64, "HSE06-D3(BJ)": -0.73, "rev-vdW-DF2": -0.56, "RPBE": -0.08}], "agreement": {"margin": 0.03, "all methods but RPBE": {"on_each_member's_sign": {"agree": 9, "disagree": 0}, "on_each_pair's_order": {"agree": 27, "disagree": 1, "too_close_to_tell": 8}}, "all methods": {"on_each_member's_sign": {"agree": 2, "disagree": 7}, "on_each_pair's_order": {"agree": 17, "disagree": 6, "too_close_to_tell": 13}}, "HSE06-D3(BJ) against r²SCAN+rVV10": {"on_each_member's_sign": {"agree": 9, "disagree": 0}, "on_each_pair's_order": {"agree": 30, "disagree": 0, "too_close_to_tell": 6}, "mean_difference": -0.101, "mean_absolute_difference_as_percent_of_the_mean_size": 19.3, "mean_absolute_difference_in_changes_between_members_as_percent_of_their_mean_size": 26.3}, "rev-vdW-DF2 against r²SCAN+rVV10": {"on_each_member's_sign": {"agree": 9, "disagree": 0}, "on_each_pair's_order": {"agree": 27, "disagree": 0, "too_close_to_tell": 9}, "mean_difference": 0.0456, "mean_absolute_difference_as_percent_of_the_mean_size": 10.8, "mean_absolute_difference_in_changes_between_members_as_percent_of_their_mean_size": 31.1}, "RPBE against r²SCAN+rVV10": {"on_each_member's_sign": {"agree": 2, "disagree": 7}, "on_each_pair's_order": {"agree": 19, "disagree": 3, "too_close_to_tell": 14}, "mean_difference": 0.578, "mean_absolute_difference_as_percent_of_the_mean_size": 110.4, "mean_absolute_difference_in_changes_between_members_as_percent_of_their_mean_size": 76.9}}}, {"quantity": "the reaction energy, in eV", "methods_and_checks": ["Plane-wave PAW DFT on slabs in the DFT code, with no zero-point terms. A learned potential proposed the structures, r²SCAN+rVV10 converged them, and any other method is a single point on those. This sort of step missed our check against measurements. Against 3 measured activation energies of hydrides' and HCl's sticking on Si(001) and Ge(001), with zero-point terms added and the lowest of our mechanisms for each, r²SCAN+rVV10 was off by 0.33 eV on average (98% of their mean size), and too low in each. On the same structures the error was 0.26 eV (77%) in HSE06-D3(BJ), 0.21 eV (62%) in rev-vdW-DF2, 0.19 eV (57%) in RPBE. An apparent activation energy of sticking is only a rough measure of the saddle's energy from the gas. RPBE has no dispersion term, so can put a state that dispersion binds, as it does a large adsorbed molecule, far too high. The methods' agreement is therefore also counted without it."], "members": [{"member": "at the two atoms of one dimer (bare Ge and bare Ge)", "r²SCAN+rVV10": -1.72, "HSE06-D3(BJ)": -1.81, "rev-vdW-DF2": -1.41, "RPBE": -0.92}, {"member": "at the two atoms of one dimer (bare Si and bare As)", "note": "The program warned of one of its states in HSE06-D3(BJ).", "r²SCAN+rVV10": -1.39, "HSE06-D3(BJ)": -1.52, "rev-vdW-DF2": -1.29, "RPBE": -0.71}, {"member": "at the two atoms of one dimer (bare Si and bare C)", "note": "Its own record lists a doubt.", "r²SCAN+rVV10": -2.5, "HSE06-D3(BJ)": -2.72, "rev-vdW-DF2": -2.3, "RPBE": -1.51}, {"member": "at the two atoms of one dimer (bare Si and bare Ga)", "note": "Its own record lists a doubt. Its reaction energy is for the product in which SiH₂CH₃ goes to the Ga atom and H to the Si atom, and its other values are for a path on which SiH₂CH₃ goes to the Si atom and H to the Ga atom.", "r²SCAN+rVV10": -1.49, "HSE06-D3(BJ)": -1.58, "rev-vdW-DF2": -1.36, "RPBE": -0.84}, {"member": "at the two atoms of one dimer (bare Si and bare Ge)", "r²SCAN+rVV10": -2.05, "HSE06-D3(BJ)": -2.12, "rev-vdW-DF2": -1.76, "RPBE": -1.28}, {"member": "at the two atoms of one dimer (bare Si and bare P)", "note": "The program warned of one of its states in HSE06-D3(BJ).", "r²SCAN+rVV10": -1.67, "HSE06-D3(BJ)": -1.81, "rev-vdW-DF2": -1.58, "RPBE": -0.96}, {"member": "at the two atoms of one dimer (bare Si and bare Sb)", "note": "The program warned of one of its states in HSE06-D3(BJ).", "r²SCAN+rVV10": -0.9, "HSE06-D3(BJ)": -1.01, "rev-vdW-DF2": -0.81, "RPBE": -0.36}, {"member": "at the two atoms of one dimer (bare Si and bare Si)", "r²SCAN+rVV10": -2.34, "HSE06-D3(BJ)": -2.41, "rev-vdW-DF2": -2.12, "RPBE": -1.67}, {"member": "at the two atoms of one dimer (bare Si and bare Sn)", "note": "Its own record lists a doubt.", "r²SCAN+rVV10": -1.76, "HSE06-D3(BJ)": -1.84, "rev-vdW-DF2": -1.47, "RPBE": -0.99}], "agreement": {"margin": 0.03, "all methods but RPBE": {"on_each_member's_sign": {"agree": 9, "disagree": 0}, "on_each_pair's_order": {"agree": 33, "disagree": 2, "too_close_to_tell": 1}}, "all methods": {"on_each_member's_sign": {"agree": 9, "disagree": 0}, "on_each_pair's_order": {"agree": 32, "disagree": 3, "too_close_to_tell": 1}}, "HSE06-D3(BJ) against r²SCAN+rVV10": {"on_each_member's_sign": {"agree": 9, "disagree": 0}, "on_each_pair's_order": {"agree": 33, "disagree": 0, "too_close_to_tell": 3}, "mean_difference": -0.111, "mean_absolute_difference_as_percent_of_the_mean_size": 6.3, "mean_absolute_difference_in_changes_between_members_as_percent_of_their_mean_size": 8.9}, "rev-vdW-DF2 against r²SCAN+rVV10": {"on_each_member's_sign": {"agree": 9, "disagree": 0}, "on_each_pair's_order": {"agree": 34, "disagree": 2}, "mean_difference": 0.191, "mean_absolute_difference_as_percent_of_the_mean_size": 10.9, "mean_absolute_difference_in_changes_between_members_as_percent_of_their_mean_size": 18.6}, "RPBE against r²SCAN+rVV10": {"on_each_member's_sign": {"agree": 9, "disagree": 0}, "on_each_pair's_order": {"agree": 33, "disagree": 2, "too_close_to_tell": 1}, "mean_difference": 0.731, "mean_absolute_difference_as_percent_of_the_mean_size": 41.6, "mean_absolute_difference_in_changes_between_members_as_percent_of_their_mean_size": 24.3}}}]}